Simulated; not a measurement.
{"formula": "CaPdPb", "space_group": "P-62m", "property": "plasma frequency and Fermi velocity", "method": {"name": "r²SCAN", "program": "The DFT code and BoltzTraP2 26.3.1", "known_error": "In our tests on 28 metals, its plasma frequencies missed the measured ones by 13% in the median and were mostly too high, most of all in the magnets Fe and FeSn, at 1.7 and 2.6 times the measured."}, "notes": ["BoltzTraP2 interpolated the bands from 594 irreducible k-points. The sums over the Fermi surface are at 300 K, without spin–orbit coupling. The plasma frequency is Drude's, unscreened. All electrons are taken to have one mean free path λ, which isn't calculated. Correlations that make electrons heavier are left out.", "The remaining notes are on the crystal's structure and ground state.", "A real form can lie above another if it is made at high pressure or temperature. DFT can also misrank two forms, as r²SCAN puts rutile above anatase, and hcp Co above bcc."], "caution": "The crystal's structure or ground state is in some doubt; see the notes after the results.", "values": {"plasma_frequency_eV": 3.68, "rms_fermi_velocity_1e5_m_per_s": 5.1, "resistivity_times_mean_free_path_1e-16_ohm_m2": 21.0, "lowest_plasma_frequency_eV": 3.36, "highest_plasma_frequency_eV": 4.25, "resistivity_times_mean_free_path_along_best_axis_1e-16_ohm_m2": 17.9, "resistivity_times_mean_free_path_along_worst_axis_1e-16_ohm_m2": 23.0}, "structure": {"cell": {"a": 7.925, "c": 3.842}, "sites": [["Ca", "3f", 0.3977, 0, 0], ["Pd", "1a", 0, 0, 0], ["Pd", "2d", "1/3", "2/3", 0.5], ["Pb", "3g", 0.7283, 0, 0.5]], "relaxed_in": "r²SCAN", "starting_structure": "a measured one from the Crystallography Open Database"}, "ground_state": {"method": "r²SCAN", "program": "dft", "energy_above_hull_meV_per_atom": 6, "magnetic_order": "none"}, "notes_on_the_results": {"notes": ["The plasma frequency is 3.36 eV in the ab plane and 4.25 along c, with a root mean square of 3.68. On their own k-mesh, these sums have 0.46 states per eV and atom at the Fermi level.", "The resistivity times λ is 23.0 × 10⁻¹⁶ Ω m² in the ab plane and 17.9 along c, with a harmonic mean of 21.0.", "The remaining notes are on the crystal's structure and ground state.", "The crystal lies 6 meV per atom above another structure of this formula, one from the Materials Project in space group Pnma."]}, "run_times": {"this_property": ["r²SCAN single point with band energies (9 atoms, 250 k-points, bands at 49 k-points): 31 s on 4 vCPUs (AMD EPYC).", "r²SCAN single point with band energies, 6 runs (9 atoms, 250 k-points): from 14 s (bands at 108 k-points) to 26 s (bands at 594 k-points) on 16 vCPUs (AMD EPYC), summing to 2.1 min.", "BoltzTraP2, band interpolation and Boltzmann transport, 4 runs (9 atoms, 5 bands): from 7 s (108 irreducible k-points) to 9 s (594 irreducible k-points) on 4 vCPUs (AMD EPYC), summing to 34 s.", "Together these used 38 vCPU-minutes."]}}